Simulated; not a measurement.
{"formula": "SrB2O4", "space_group": "Pbcn", "property": "point defect", "of": {"defect": "N on O's site", "site": ["O", "8d", 0.2112, 0.3503, 0.1471]}, "method": {"name": "HSE06 supercell at one k-point, with the atoms held where r²SCAN left them after a search in PBEsol, and corrected for its size", "program": "VASP 6.6.1, with our DFT code for the band gap and the permittivities, and pydefect 0.10.1 for the correction"}, "notes": ["Only the nearest neighbours are listed, so longer bonds may be left out.", "The remaining notes are on the crystal's structure and ground state.", "A real form can lie above another if it is made at high pressure or temperature. DFT can also misrank two forms, as r²SCAN puts rutile above anatase, and hcp Co above bcc.", "The gap in r²SCAN is typically 20 to 30% too narrow, by our tests."], "caution": "Some of these results are doubtful; see the notes after them.", "values": {"host_band_gap_eV": 6.83, "stable_charges": [1, 0, -1], "transition_levels": [{"charges": "+1/0", "above_valence_band_eV": 0.8, "below_conduction_band_eV": 6.03}, {"charges": "0/-1", "above_valence_band_eV": 2.94, "below_conduction_band_eV": 3.89}]}, "structure": {"cell": {"a": 12.033, "b": 4.343, "c": 6.583}, "sites": [["Sr", "4c", 0, 0.2382, 0.25], ["B", "8d", 0.1943, 0.3305, 0.6262], ["O", "8d", 0.091, 0.2364, 0.5944], ["O", "8d", 0.2112, 0.3503, 0.1471]], "relaxed_in": "r²SCAN", "starting_structure": "a measured one from the Crystallography Open Database"}, "ground_state": {"method": "r²SCAN", "program": "our DFT code", "energy_above_hull_meV_per_atom": 7, "magnetic_order": "none"}, "notes_on_the_results": {"notes": ["Charges from +1 to −1 were calculated, in a supercell of 112 atoms whose images lie 10.9 Å apart. There, at one mean-value k-point, away from Γ, VASP relaxed ten defect structures with PBEsol, and then, with r²SCAN, the best at each charge that the defect held. A relaxation stops, often at its first step in the second functional, once it is predicted to gain under 4 meV more in the first or 8 meV in the second, and that gain is counted. One that runs out of steps may have up to 50 meV left. The size correction (after Kumagai and Oba) uses a static permittivity of 5.4 to 7.4 by axis. Of two sites it is on the one that is lowest at a charge of −1, by 1.07 eV in PBEsol. Its other charges were started only there, and on another site its levels may differ.", "VASP then ran HSE06 on three of the defect's structures and on the perfect cell, with the atoms held. Those are the states that were stable in r²SCAN or might become so, and the hybrid hasn't tested any other charge. The valence-band top is the perfect cell's highest level, moved by r²SCAN's step from its k-point to the true top, and the gap of 6.8 eV is HSE06's by our DFT code.", "As the Fermi level rises through the gap, the defect's charge goes from +1 to 0, then −1. (+1/0) lies 0.80 eV above the valence-band top and 6.03 eV below the conduction-band bottom. (0/−1) lies 2.94 eV above the valence-band top and 3.89 eV below the conduction-band bottom.", "Counting from the valence-band top, the study from r²SCAN's energies, in the same gap, has (+1/0) at 0.74 eV; (0/−1) at 3.00 eV.", "At a charge of −1, it has 2 B at 1.40 Å, where O had 2 B at 1.40 Å. At a charge of 0, with one unpaired electron and 75% of the atoms' spin on one N, it has 2 B at 1.44 Å, where O had 2 B at 1.40 Å, and lies 0.3 Å off the site. At a charge of +1, it has 2 B at 1.39 to 1.47 Å, where O had 2 B at 1.40 Å, and lies 0.9 Å off the site.", "At a charge of +1, HSE06 leaves a force of 0.8 eV/Å, net of any in the perfect cell, on an atom, so that state might gain up to some tenths of an eV by relaxing.", "In the study in r²SCAN, the last hole at a charge of +1 is bound hardly more deeply, if at all, than one that traps itself in the perfect crystal, which gains 1.02 eV with its self-interaction avoided. So it may belong or pass to the host, and that charge may not be stable. HSE06 often makes so wide a gap too narrow, by a few tenths of an eV or, in the widest, by over 2 eV, so levels may lie further from one edge or both than is given, and one just inside the true gap may be missed.", "The remaining notes are on the crystal's structure and ground state.", "The crystal lies 7 meV per atom above another structure of this formula, one built by analogy with a form of SrB₂S₄, in space group P2_1/c."], "on_the_method": {"known_error": "Only two deep acceptors' levels were checked, which were 0.06 and 0.13 eV deeper than measured."}}, "run_times": {"this_property": ["Our DFT code, r²SCAN single point (28 atoms, 24 k-points): 12 s on 4 vCPUs (Intel Xeon 6975P-C).", "Our DFT code, HSE06 single point with band energies (28 atoms, 30 k-points, bands at 1 k-point): 88 s on 16 vCPUs (AMD EPYC).", "Our DFT code, r²SCAN single point with band energies (28 atoms, 64 k-points, bands at 4 k-points): 18 s on 4 vCPUs (AMD EPYC).", "Our DFT code, r²SCAN DFPT Γ-point phonons, permittivity and Born charges with their ground state (28 atoms, 24 k-points, further k-points of its own for the field's response): 5 s on one H100 GPU.", "pydefect, finite-size charge corrections, 11 runs: 2 to 3 s each on 4 vCPUs (AMD EPYC), summing to 28 s.", "Its runs, timed or not, include those on the perfect crystal, and the semilocal search for the defect's structures."]}}